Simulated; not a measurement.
{"formula": "ZnFe2(SO4)4·14H2O", "space_group": "P-1", "property": "altermagnetism and spin splitting", "method": {"name": "r²SCAN+U+rVV10 (U = 2.5 eV on Fe)", "program": "dft", "known_error": "Its classing of a given order agreed with a second analysis for all 137 antiferromagnets in our tests, so it is as sure as the calculated order and structure."}, "notes": ["These values belong to the calculated collinear order, which may well not be the real one, and another order would have others.", "In the calculated order, spins are opposed in all of the Fe–Fe pairs at 6.05 Å and in none at 6.27 Å. The real crystal's pattern can be another.", "The remaining notes are on the crystal's structure and ground state.", "In our tests on oxides, the gap in r²SCAN with a U missed measured ones by 0.5 eV on average, and was about as often too wide as too narrow.", "r²SCAN+U+rVV10 can choose the wrong magnetic order, or give one to a crystal that really has none."], "caution": "The crystal's structure or ground state is in some doubt; see the notes after the results.", "structure": {"cell": {"a": 6.355, "b": 6.267, "c": 14.896, "alpha": 87.03, "beta": 91.93, "gamma": 79.75}, "sites": [["Zn", "1a", 0, 0, 0], ["Fe", "2i", 0.3979, 0.3483, 0.3168], ["H", "2i", -0.0007, 0.7578, 0.1631], ["H", "2i", 0.0241, 0.3801, 0.2341], ["H", "2i", 0.0891, 0.138, 0.2756], ["H", "2i", 0.165, 0.2493, 0.111], ["H", "2i", 0.1901, 0.3444, 0.0119], ["H", "2i", 0.189, 0.3133, 0.4754], ["H", "2i", 0.2269, 0.8206, 0.1454], ["H", "2i", 0.2464, 0.5007, 0.6211], ["H", "2i", 0.2955, 0.9922, 0.6768], ["H", "2i", 0.2858, 0.0822, 0.4432], ["H", "2i", 0.3049, 0.6833, 0.5524], ["H", "2i", 0.3404, 0.7359, 0.9488], ["H", "2i", 0.3912, 0.9693, 0.9236], ["H", "2i", 0.4767, 0.0494, 0.7419], ["S", "2i", 0.0934, 0.7723, 0.3855], ["S", "2i", 0.3714, 0.4019, 0.8378], ["O", "2i", 0.0239, 0.0316, 0.665], ["O", "2i", 0.0542, 0.3614, 0.5779], ["O", "2i", 0.0754, 0.8494, 0.1262], ["O", "2i", 0.1009, 0.2699, 0.0505], ["O", "2i", 0.1713, 0.4126, 0.7829], ["O", "2i", 0.1484, 0.2585, 0.2453], ["O", "2i", 0.2303, 0.8338, 0.4583], ["O", "2i", 0.2348, 0.6448, 0.3206], ["O", "2i", 0.2933, 0.2388, 0.4352], ["O", "2i", 0.3151, 0.8877, 0.9644], ["O", "2i", 0.3348, 0.455, 0.9307], ["O", "2i", 0.3451, 0.6025, 0.6113], ["O", "2i", 0.4522, 0.9672, 0.6884], ["O", "2i", 0.4939, 0.5672, 0.7989], ["O", "2i", 0.5006, 0.1809, 0.8336]], "relaxed_in": "r²SCAN+U+rVV10 (U = 2.5 eV on Fe)", "starting_structure": "a calculated one from the Materials Project"}, "values": {"is_altermagnet": false, "largest_spin_moment_within_a_sphere_μB": 4.05}, "ground_state": {"method": "r²SCAN+U+rVV10", "program": "dft", "energy_above_hull_meV_per_atom": 1, "magnetic_order": "antiferromagnetic", "kind_of_order_is_decided_in_this_method": false}, "notes_on_the_results": {"notes": ["It isn't an altermagnet, since an inversion takes one spin's atoms to the other's, which makes the two spins' bands the same at every k-point. None of the orders that were searched is one.", "The remaining notes are on the crystal's structure and ground state.", "The magnetic order is undecided, since the lowest states are too close to rank with confidence."]}}